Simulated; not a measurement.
{"formula": "Na3AuO", "space_group": "Pm-3m", "property": "band gap", "method": {"name": "HSE06, without phonons or spin–orbit coupling, but for the values that name the coupling", "program": "dft", "known_error": "In our tests on 150 semiconductors to which it gave 1 to 4 eV, HSE06 missed the measured gap by 0.3 eV on average, and was up to about 1 eV too narrow in ionic ones."}, "notes": ["The change that spin–orbit coupling makes to the gap is from HSE06 made self-consistent with it.", "In our tests on 16 gaps under 4 eV, HSE06 with the coupling was 0.2 eV narrower than measured on average, and it can be 1 eV narrower in an ionic crystal."], "structure": {"cell": {"a": 4.54}, "sites": [["Na", "3c", 0, 0.5, 0.5], ["Au", "1a", 0, 0, 0], ["O", "1b", 0.5, 0.5, 0.5]], "relaxed_in": "r²SCAN", "starting_structure": "a calculated one from the Alexandria database"}, "values": {"band_gap_eV": 1.81, "gap_type": "direct", "valence_top_at": "X", "conduction_bottom_at": "X", "least_direct_gap_eV": 1.81, "band_gap_with_spin_orbit_eV": 1.76, "least_direct_gap_with_spin_orbit_eV": 1.76}, "ground_state": {"method": "r²SCAN", "program": "dft", "energy_above_hull_meV_per_atom": 37, "band_gap_eV": 1.36, "band_gap_with_spin_orbit_eV": 1.31, "magnetic_order": "none"}, "run_times": {"this_property": ["HSE06 single point (5 atoms, 256 k-points): 11 s on 16 vCPUs (Intel Xeon).", "HSE06 single point with band energies (5 atoms, 54 k-points, bands at 1 k-point): 4 s on 16 vCPUs (Intel Xeon).", "HSE06+SOC single point with band energies (5 atoms, 54 k-points, bands at 1 k-point): 19 s on 16 vCPUs (Intel Xeon).", "Together these used 9.1 vCPU-minutes."]}}